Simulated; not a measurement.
{"formula": "CdZnO2", "space_group": "P2_1", "property": "relaxed structure and formation energy", "method": {"name": "r²SCAN", "program": "dft", "known_error": "On oxides and halides in our tests, it missed measured formation enthalpies by 0.07 eV per atom and volumes by 1% on average. Its competing phases and elements may have used any of our builds. Put on one zero, their energies agreed within 0.13 meV per atom in nine of ten, but about one magnetic run in fifty ended in another state."}, "notes": ["DFT took every step of the relaxation. No distortion of lower symmetry was looked for, except any that an order of spins or orbitals brings, so the crystal may be unstable against one.", "The hull is built from a list of measured and predicted phases of these elements, in the same method. Most of those were relaxed by a learned potential and then loosely by DFT, which in a few left the potential's cell as it was.", "A label such as O1 counts that element's sites, in the structure's order.", "The formation energy is relative to hcp Cd, hcp Zn and O₂ molecules.", "The gap of an oxide of Zn, Cd, In or tetravalent Sn in r²SCAN is often half the real one."], "caution": "Some of these results are doubtful; see the notes after them.", "values": {"formation_energy_eV_per_atom": -1.352, "energy_above_hull_meV_per_atom": 94, "cohesive_energy_eV_per_atom": 3.41, "band_gap_eV": 0.48, "gap_is_direct": false, "least_direct_gap_eV": 0.5, "density_g_per_cm3": 6.96, "volume_Å3_per_atom": 12.51, "magnetic_order": "none", "dimensions_of_bonding": 3, "is_polar": true, "nearest_neighbours_Å": {"Zn–O": 1.94, "Cd–O": 2.27}, "neighbours": {"Cd": "6 O (5 at 2.27 to 2.36 and 1 at 2.86 Å), 1 Zn at 2.94 Å and 4 Cd at 3.07 Å [CdO₆ trigonal prism; 1 more O at 3.32 Å]", "Zn": "4 O at 1.94 to 2.03 Å and 1 Cd at 2.94 Å [ZnO₄ tetrahedron, angles 99 to 118°]", "O1": "3 Zn (1 at 1.98, 1 at 2.01 and 1 at 2.03 Å) and 2 Cd at 2.27 and 2.86 Å", "O2": "1 Zn at 1.94 Å and 4 Cd at 2.27 to 2.36 Å"}, "shortest_distances_of_other_pairs_Å": {"Zn–Zn": 3.07}, "lowest_mixture_of_other_formulas": [{"formula": "CdO", "space_group": "Fm-3m", "share_of_atoms": 0.5, "formation_energy_eV_per_atom": -1.257, "structure_is_from": "the Materials Project"}, {"formula": "ZnO", "space_group": "P6_3mc", "share_of_atoms": 0.5, "formation_energy_eV_per_atom": -1.636, "structure_is_from": "the Materials Project"}], "energy_above_that_mixture_meV_per_atom": 94}, "structure": {"cell": {"a": 3.071, "b": 5.364, "c": 6.122, "beta": 96.92}, "sites": [["Cd", "2a", 0.0382, 0, 0.1223], ["Zn", "2a", 0.3167, 0.9695, 0.5982], ["O", "2a", 0.2306, 0.3342, 0.5809], ["O", "2a", 0.459, 0.8204, 0.8863]], "relaxed_in": "r²SCAN", "before_relaxation": {"source": "a calculated one from the Alexandria database", "space_group": "P2_1", "cell": {"a": 3.146, "b": 5.473, "c": 6.2, "beta": 93.47}, "sites": [["Cd", "2a", 0.014, 0, 0.1159], ["Zn", "2a", 0.3199, 0.9622, 0.5929], ["O", "2a", 0.2047, 0.3235, 0.5776], ["O", "2a", 0.4543, 0.8201, 0.8838]]}}, "notes_on_the_results": {"notes": ["With a gap as narrow as this crystal's, r²SCAN can put the wrong valley lowest, as it does in Ge.", "Through its 6 O, Cd shares faces with 2 Cd, edges with 2 Cd and 1 Zn, and corners with 4 Cd (Cd–O–Cd 140°) and 8 Zn. Through its 4 O, Zn shares an edge with 1 Cd, and corners with 8 Cd and 6 Zn (Zn–O–Zn 99 to 119°).", "Another structure of this formula, one from Alexandria in space group Pna2_1, lies 53 meV per atom below the crystal. That structure has a formation energy of −1.405 eV per atom and 13.8 Å³ per atom, and is listed with 16 atoms in its primitive cell. On its own mesh of k-points, that structure's gap is 0.5 eV in r²SCAN (a full calculation, which looks between those k-points, may find it up to 1 eV narrower, or closed).", "No moments survive from a start with parallel spins.", "The band gap is indirect, from the zone-boundary point k = (0, 0, 0.5) to Γ. The least direct gap lies at Γ. Here k is in the reciprocal axes of the conventional cell."]}, "run_times": {"relaxation_and_ground_state": ["The learned potential PET-MAD, first guess at the structure, which DFT may not use (8 atoms): 13 s on 4 vCPUs (AMD EPYC).", "r²SCAN single point, 6 runs (8 atoms): from 12 s (90 k-points, spin-polarised) to 23 s (432 k-points) on 4 vCPUs (AMD EPYC), summing to 1.9 min.", "r²SCAN relaxation, 4 runs (8 atoms): from 10 s (192 k-points, 7 steps) to 13 s (400 k-points, 4 steps) on 16 vCPUs (AMD EPYC), summing to 47 s.", "r²SCAN relaxation (8 atoms, 90 k-points, 6 steps): 15 s on 4 vCPUs (AMD EPYC).", "r²SCAN single point with band energies (8 atoms, 224 k-points, bands at 358 k-points): 14 s on 16 vCPUs (AMD EPYC).", "r²SCAN single point with band energies (8 atoms, 224 k-points, bands at 10 k-points): 11 s on 4 vCPUs (AMD EPYC).", "Together these used 26 vCPU-minutes."]}}